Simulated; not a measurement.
{"formula": "Au6Zn8Ga", "space_group": "R-3", "property": "Mössbauer parameters", "of": {"nucleus": "197Au"}, "method": {"name": "r²SCAN", "program": "dft", "known_error": "Those of linear gold(I) were 11 to 38% too small, and those of square-planar gold(III) up to 1.9 mm/s off, most of all where the measured one is near zero."}, "notes": ["Spin–orbit coupling is left out, which can move the gradients at and beside Au. In our tests it moved some heavy elements' by next to nothing, and Bi's in Bi₂Se₃ by over half.", "The line was fitted to shifts from −1.47 to +2.45 mm/s, so one outside that range may be further off."], "values": {"sites": {"Au": {"isomer_shift_mm_per_s": null, "quadrupole_splitting_mm_per_s": -0.79, "Vzz_1e21_V_per_m2": -7.35, "asymmetry": 0.3, "Vzz_axis": "along c (towards a neighbouring Zn)"}}}, "structure": {"cell": {"a": 7.453, "c": 16.138}, "sites": [["Au", "18f", -0.0001, 0.3338, 0.722], ["Zn", "6c", 0, 0, 0.3321], ["Zn", "18f", 0.0007, 0.3384, 0.88], ["Ga", "3a", 0, 0, 0]], "relaxed_in": "r²SCAN", "starting_structure": "a calculated one from the Alexandria database"}, "ground_state": {"method": "r²SCAN", "program": "dft", "energy_above_hull_meV_per_atom": 7, "magnetic_order": "none"}, "notes_on_the_results": {"notes": ["The parameters are for atoms at rest. Velocities are for the γ ray of 77.3 keV. The splitting has the sign of eQVzz, for the ground level's tabulated quadrupole moment Q of +547 mb (Stone, IAEA, INDC(NDS)-0833, 2021).", "At Au the isomer shift comes out as +3.51 mm/s.", "By Löwdin's projections in the DFT code, Au's d orbitals hold 9.75 electrons, and dxy + dx²−y² − (dxz + dyz)/2 − dz² is −0.01, with z along the axis of Vzz. These counts move charge from anions to cations, so they compare only between sites with like neighbours, and to about 0.03 electron. A positive imbalance makes Vzz more positive, but uneven p orbitals, which aren't counted, often outweigh it.", "The isomer shift is against a source in Pt, from the density at the nucleus by a straight line that is fitted to the measured shifts of 12 sites. It misses those by nearly a fifth of their range, so the shift isn't given as a value."]}, "run_times": {"this_property": ["r²SCAN single point with electric field gradients (15 atoms, 784 k-points): 2.5 min on 4 vCPUs (Intel Xeon).", "r²SCAN single point with electric field gradients on a coarser k-mesh as a check (15 atoms, 7×7×7 k-mesh): 52 s on 4 vCPUs (Intel Xeon).", "r²SCAN single point (15 atoms, 7×7×7 k-mesh): 18 s on 16 vCPUs (AMD EPYC).", "Together these used 18 vCPU-minutes."]}}